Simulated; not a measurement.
{"formula": "Mg3WN4", "space_group": "Pmn2_1", "property": "elastic stiffness", "method": {"name": "r²SCAN, from the stresses under strains of about 1% with the atoms relaxed, at 0 K", "program": "dft", "known_error": "In our tests of r²SCAN on semiconductors and insulators without moments, the bulk modulus was typically 6% from the measured one (167 crystals), and the shear modulus 4%, mostly too high (57)."}, "notes": ["The constants are the independent ones, in Voigt's notation, with x along a and y in the plane of a and b.", "The first three moduli are a polycrystal's, as Hill's means of Reuss's and Voigt's bounds, and they give the sound speeds and the Debye temperature. The hydrostatic bulk modulus is a single crystal's, in the limit of zero pressure. The minimum conductivity is Cahill's estimate of what vibrations alone would carry in the same solid fully disordered, at high temperature, and isn't the crystal's.", "An elastically stable crystal can still have unstable vibrations.", "The values leave out spin–orbit coupling.", "The remaining notes are on the crystal's structure and ground state.", "The gap in r²SCAN is typically 20 to 30% too narrow, by our tests."], "structure": {"cell": {"a": 6.734, "b": 5.821, "c": 5.244}, "sites": [["Mg", "2a", 0, 0.1622, 0], ["Mg", "4b", 0.2477, 0.3312, 0.4994], ["W", "2a", 0, 0.8295, 0.4911], ["N", "2a", 0, 0.1361, 0.5978], ["N", "2a", 0, 0.8271, 0.1378], ["N", "4b", 0.2308, 0.6772, 0.5986]], "relaxed_in": "r²SCAN", "starting_structure": "a calculated one from the Open Quantum Materials Database"}, "values": {"bulk_modulus_GPa": 130, "shear_modulus_GPa": 61.9, "young_modulus_GPa": 160, "poisson_ratio": 0.29, "elastically_stable": true, "elastic_constants_GPa": {"C11": 229, "C12": 102, "C13": 92.0, "C22": 227, "C23": 90.9, "C33": 162, "C44": 68.7, "C55": 73.5, "C66": 60.7}, "density_g_per_cm3": 5.05, "hydrostatic_bulk_modulus_GPa": 127, "bulk_modulus_bounds_GPa": [127, 132], "shear_modulus_bounds_GPa": [61.0, 62.8], "universal_anisotropy_index": 0.18, "bulk_over_shear_modulus": 2.1, "young_moduli_along_x_y_z_GPa": [162, 162, 111], "linear_compressibilities_along_x_y_z_per_TPa": [1.9, 1.96, 3.99], "longitudinal_sound_speed_km_per_s": 6.48, "transverse_sound_speed_km_per_s": 3.5, "mean_sound_speed_km_per_s": 3.91, "debye_temperature_K": 496, "minimum_lattice_thermal_conductivity_W_per_m_K": 1.4}, "ground_state": {"method": "r²SCAN", "program": "dft", "energy_above_hull_meV_per_atom": 0, "magnetic_order": "none"}, "run_times": {"this_property": ["r²SCAN relaxation in a fixed cell for the elastic constants, 7 runs (16 atoms, 96 k-points): from 10 s (2 steps) to 35 s (5 steps) on 16 vCPUs (AMD EPYC), summing to 3.0 min."]}}